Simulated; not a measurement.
{"step": "MoO* → Mo* + O*", "face": "tetragonal MoSi₂(112)", "about": "Part of a network of reactions for the thermal atomic layer deposition of MoSi2 on itself. The slab was cut from the crystal at rev-vdW-DF2's lattice (a = 3.215, c = 7.867 Å), and is 8.3 Å thick, with its lowest 57% of atoms held and Si outermost. In rev-vdW-DF2 it had the lowest surface energy of 19 endings of 9 low-index faces that aren't polar, each in its smallest cell, at chemical potentials midway between those of the film's equilibria with its two neighbouring solids. In rev-vdW-DF2's tests of this slab with Cl, CO and an adatom, a finer k-mesh than the energies' moved an energy of adsorption by up to 0.02 eV (1.8%), a wider cell (where the site was the same) by 0.03 eV (2.3%), and more held layers by 0.09 eV (7.4%), where the percentages are of those energies' mean size. Its outer atoms shift off their symmetric places, in patterns that lie within 0.02 eV a cell of one another. The film is taken to be this form of the crystal, though it may grow in another, or be amorphous.", "method": "Plane-wave PAW DFT in our DFT code. rev-vdW-DF2 made the structures and vibrations, from starts that learned potentials proposed, and r²SCAN+rVV10, optB88-vdW and RPBE are single points on those structures. optB88-vdW is close kin to rev-vdW-DF2, so their agreement shows little, and RPBE has no dispersion, so it binds large fragments too weakly. A star marks what is adsorbed. Each fragment is alone in its cell on a clean face, where a film that grows is crowded and rough. Energies are electronic, with no zero-point energy unless they say so. The slab is Mo24Si60, with its lowest 48 atoms held, in a cell of 1.24 nm² by 22.5 Å, with a dipole correction. Its k-mesh is 2×2 shifted for structures and 3×3 for energies, which are extrapolated from a Gaussian smearing of 0.2 eV. Each energy had a search for lower electronic states. rev-vdW-DF2's also tested for a magnet, and the other methods have spin only where it found one. Wavenumbers are with the slab held still, so by the reduced mass the stretch of a bond to one of its atoms is too low, by up to about half where that atom is much the lighter. Reactants and products are each at their lowest found, and apart, from runs that aren't among those timed here. Atoms count as bonded within 1.22 times the sum of their covalent radii plus 0.1 Å, and hollows of different stacking aren't told apart.", "search": "The learned potential PET-MAD began 18 scans and 40 guesses with the bonds half made, and refined the lowest, which it also tried at 24 other places. Another learned potential climbed from 32 copies of the lowest tops. DFT tried 1 of the lowest paths, and a lower one may exist. Moves between sites and conformers are taken to be faster than the step. One calculator jumped between all these structures, which is the likely cause of any warning on its trajectory's energy.", "known_errors": ["Against 15 barriers of small molecules on Ru, Rh, Ir and NiAl, derived from measurements (three are those of functionals that match molecular beams, one of them RPBE), the mean absolute error was 0.41 eV (46% of the mean size) in rev-vdW-DF2, 0.50 (55%) in r²SCAN+rVV10, 0.35 (39%) in optB88-vdW and 0.16 (18%) in RPBE. On average rev-vdW-DF2 put the 7 from the gas 0.56 eV (77%) too low, the 5 splittings on the surface 0.29 eV (31%) too low and the 3 recombinations 0.28 eV (22%) too high. In rev-vdW-DF2, 29 differences between them of over 0.2 eV (0.87 on average) were 58% off, and 86% had the right sign. So rev-vdW-DF2 missed our pass mark (0.2 eV and 25%, with differences under 50% off and 85% right in sign). RPBE met it. Trends between faces are barely tested. No measured case had a halogen, a precursor or a large ligand, or was on Mo or a silicide.", "In all 26 whole reactions that were checked against tabulated enthalpies (of metal halides, carbonyls and RuO₄), all four methods put the way from the gaseous precursor to the film too far uphill, by a mean 1.6 to 1.9 eV a molecule (47% to 57% of the mean size). Their spread doesn't show this error, and how it's shared among the steps is unknown.", "A random 162 steps were searched again on PET-MAD alone, about three times as hard and from another seed. In rev-vdW-DF2 its top was over 0.1 eV lower (about 14% of a typical barrier) in 24, and that much higher in 11. Only 10 of the lower ones were converged saddles that lead to the products, and those were at most 0.5 eV lower.", "As a test of the program alone, VASP made r²SCAN+rVV10 single points on the same structures for 1099 steps of smaller fragments without spin. Its barriers differed from our DFT code's by a mean 0.004 eV (0.6% of their mean size), and by at most 0.03."], "outcome": "The top is a saddle that was converged on DFT's forces, with a negative curvature along its mode. DFT relaxations from its two sides gave the structures before and after it. Those could stop at 0.05 eV/Å, so either may be a shelf and no true minimum.", "top_above_the_reactants_eV": {"rev-vdW-DF2": 1.15, "r²SCAN+rVV10": 1.24, "optB88-vdW": 1.1, "RPBE": 1.39, "range": "0.29 eV, 24% of their mean size (0.14 eV without RPBE)"}, "reaction_energy_eV": {"rev-vdW-DF2": 0.44, "r²SCAN+rVV10": 0.48, "optB88-vdW": 0.4, "RPBE": 0.57, "range": "0.17 eV, 36% of their mean size (0.08 eV without RPBE)", "signs": "agree"}, "rates": {"about": "By transition-state theory, at kT/h over the highest in free energy of the top and the two sides, with no tunnelling, diffusion or count of equivalent paths. Where two fragments meet, a constant is per site, and is to be multiplied by both coverages. The adsorbate's atoms vibrate harmonically on a rigid slab, with imaginary modes and those under 50 cm⁻¹ raised to that, which understates the entropy of what is loosely bound.", "°C": [200, 300, 400], "forward": {"rev-vdW-DF2_zero_point_change_to_the_top_eV": -0.02, "rev-vdW-DF2_prefactor_over_the_top_at_300_°C_per_s": "4.1e+12", "log10_rate_constant_per_s": {"rev-vdW-DF2": [0.6, 2.7, 4.2], "r²SCAN+rVV10": [-0.5, 1.8, 3.5], "optB88-vdW": [1.1, 3.1, 4.6], "RPBE": [-2.0, 0.6, 2.4], "range": [3.1, 2.5, 2.2], "range_without_RPBE": [1.6, 1.3, 1.1]}}, "backward": {"rev-vdW-DF2_zero_point_change_to_the_top_eV": -0.02, "rev-vdW-DF2_prefactor_over_the_top_at_300_°C_per_s": "5.4e+12", "log10_rate_constant_per_s": {"rev-vdW-DF2": [5.3, 6.6, 7.6], "r²SCAN+rVV10": [4.8, 6.2, 7.2], "optB88-vdW": [5.5, 6.8, 7.7], "RPBE": [4.1, 5.7, 6.7], "range": [1.4, 1.1, 1.0], "range_without_RPBE": [0.7, 0.6, 0.5]}}}, "in_rev-vdW-DF2": {"apart": {"MoO*": "Mo to 2 Mo and 5 Si; O to 1 Si", "Mo*": "Mo to 2 Mo and 5 Si", "O*": "O to 1 Mo and 2 Si"}, "along_the_path": {"before": {"eV_against_the_top_on_the_structures_mesh": -0.03, "parting_Mo1–O2_Å": 2.09, "bonded": "Mo to 2 Mo and 5 Si; O to 1 Mo and 1 Si"}, "top": {"eV_against_the_top_on_the_structures_mesh": 0.0, "parting_Mo1–O2_Å": 2.21, "bonded": "Mo to 2 Mo and 5 Si; O to 1 Mo and 2 Si"}, "after": {"eV_against_the_top_on_the_structures_mesh": -0.28, "parting_Mo1–O2_Å": 2.99, "bonded": "Mo to 2 Mo and 5 Si; O to 1 Mo and 2 Si"}}, "at_the_top": {"bonds_to_the_slab_Å": {"Mo1–Si(s)": [2.39, 2.43, 2.52, 2.58, 2.71], "Mo1–Mo(s)": [2.83, 3.27], "O2–Si(s)": [1.72, 2.27], "O2–Mo(s)": [2.2]}, "own_bonds_Å": {"Mo1–O2": 2.21}, "bader_charge_e": -1.16, "bader_charges_e": {"Mo1": 0.25, "O2": -1.42}, "work_function_eV": {"clean": 4.58, "with_it": 4.51}, "d_band_centre_of_the_bonded_atoms_when_clean_eV": -0.28, "largest_move_of_a_slab_atom_Å": 0.46, "wavenumbers_cm-1": "75 169 209 248 353 531", "structure_Å": "Mo1 0.00 0.00 0.59; O2 2.04 0.85 0.50; Si(s) -0.25 0.15 -1.81; Mo(s) 2.17 -0.64 -1.12; Mo(s) -1.03 2.56 -1.15; Si(s) 1.33 2.12 -0.44; Si(s) -1.77 -1.53 -0.49; Si(s) 0.44 -2.33 0.30; Si(s) -2.35 0.78 0.12; Si(s) 4.26 0.75 0.05"}}, "doubts": ["Some of these results are doubtful; see the notes after them."], "notes_on_the_results": {"doubts": ["On a rigid slab the saddle has no imaginary mode, so its lowest one is left out of the rates."]}, "run_times": ["a search for a fragment's poses with the learned potential PET-MAD (86 atoms): 172 s on 16 vCPUs (AMD EPYC).", "a search for a step's saddles with the learned potential PET-MAD (86 atoms): 550 s on 16 vCPUs (AMD EPYC).", "rev-vdW-DF2 search for a saddle and its ends in our DFT code, with the learned potential PET-MAD choosing the steps (86 atoms): 589 s on 16 vCPUs (AMD EPYC).", "rev-vdW-DF2 relaxation of a slab in our DFT code (84 atoms): 23 s on 16 vCPUs (AMD EPYC).", "rev-vdW-DF2 single point on a slab in our DFT code, with a search for lower electronic states, 3 runs (84 to 86 atoms): 14 to 300 s each on 16 vCPUs (AMD EPYC).", "r²SCAN+rVV10 single point on a slab in our DFT code, with a search for lower electronic states, 2 runs (84 to 86 atoms): 67 to 153 s each on 16 vCPUs (AMD EPYC).", "optB88-vdW single point on a slab in our DFT code, with a search for lower electronic states, 2 runs (84 to 86 atoms): 36 to 47 s each on 16 vCPUs (AMD EPYC).", "RPBE single point on a slab in our DFT code, with a search for lower electronic states, 2 runs (84 to 86 atoms): 15 to 47 s each on 16 vCPUs (AMD EPYC).", "searches for saddles and their ends with a learned potential, and not DFT (86 atoms): 24 s on one shared H100.", "rev-vdW-DF2 force constants of an adsorbate by finite differences in our DFT code (86 atoms): 324 s on 16 vCPUs (AMD EPYC)."]}